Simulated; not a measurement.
{"formula": "TiO2", "space_group": "P4_2/mnm", "property": "a calculation that gave no result", "of": "the paramagnet's gap, local moments and mass enhancement, from its d electrons' repulsion", "method": {"name": "DFT+DMFT, starting from the crystal as relaxed in r²SCAN", "program": "Quantum ESPRESSO 7.5", "settings": {"double_counting": "following", "bands": "pbesol", "kelvin": 600, "anion_u": true}, "in_general": "Dynamical mean-field theory solves open d shells' density–density repulsion by quantum Monte Carlo, without magnetic order, spin–orbit coupling or correlations between atoms. It starts from DFT, with a fixed U lowering anions' p levels. U is from linear response (±0.5 eV), and J 70% of the atom's. Gaps are mostly within 1 eV of measurement (Fe₂O₃'s is nearly doubled), γ within about threefold. Some Mott insulators stay metallic. This calculation starts from PBEsol's bands. In our tests its gaps on r²SCAN's and PBEsol's bands differed by up to about 0.8 eV, either way. On r²SCAN's its γ was lower in 9 of 10 metals, typically by 15%, and so further below measurement in 8. On r²SCAN's bands over a third of the high-spin oxides of Mn, Fe and Co didn't settle, and so got no values. On PBEsol's, the fluoride MnF₂'s gap is 2 to 4 eV too narrow. Quantum ESPRESSO gives the bands and U. TRIQS gives the orbitals and lattice sums, and w2dynamics the Monte Carlo, which TRIQS repeats. Our own scripts run the loop, fit the self-energy, and derive gaps, masses and γ."}, "notes": ["Its times may leave out other runs that it had begun."], "structure": {"cell": {"a": 4.597, "c": 2.953}, "sites": [["Ti", "2a", 0, 0, 0], ["O", "4f", 0.3046, 0.3046, 0]], "relaxed_in": "r²SCAN", "starting_structure": "a measured one from the Crystallography Open Database"}, "notes_on_the_results": {"notes": ["In PBEsol without spin, the d shell of Ti has under 0.25 states in the nearest 1.5 eV of the filled bands or of the empty ones. That is this method's cut-off, so it finds no open shell to correlate."]}, "run_times": {"this_calculation": ["Quantum ESPRESSO, PBEsol ground state with its orbital projections (6 atoms): 8 s on 16 vCPUs (AMD EPYC)."]}}